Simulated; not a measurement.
{"step": "AlH(CH3)2* → AlH(CH3)* + CH3*", "covered_by": "(Cp)*, 4 in the cell, or 2.4 a nm²", "abbreviations": {"Cp": "cyclopentadienyl, C5H5"}, "face": "NiAl(110)", "about": "Part of a network of reactions for the thermal atomic layer deposition of NiAl on itself. The slab was cut from the crystal at rev-vdW-DF2's lattice (a = 2.881 Å), and is 6.2 Å thick, with its lowest 50% of atoms held and Al and Ni outermost. In rev-vdW-DF2 it had the lowest surface energy of 8 endings of 5 low-index faces that aren't polar, each in its smallest cell, at chemical potentials midway between those of the film's equilibria with its two neighbouring solids. In rev-vdW-DF2's tests of this slab with Cl, CO and an adatom, a finer k-mesh than the energies' moved an energy of adsorption by up to 0.02 eV (1.2%), a wider cell (where the site was the same) by 0.01 eV (1.1%), and more held layers by 0.04 eV (2.9%), where the percentages are of those energies' mean size.", "method": "Plane-wave PAW DFT in our DFT code. rev-vdW-DF2 made the structures and vibrations, from starts that learned potentials proposed, and r²SCAN+rVV10, optB88-vdW and RPBE are single points on those structures. optB88-vdW is close kin to rev-vdW-DF2, so their agreement shows little. RPBE has no dispersion, so it binds large fragments too weakly, to the slab and to each other. A star marks what is adsorbed. Energies are electronic, with no zero-point energy unless they say so. PET-MAD ran with D3 dispersion. The slab is Al56Ni56, with its lowest 56 atoms held, in a cell of 1.64 nm² by 22.5 Å, with a dipole correction. Its k-mesh is 2×2 shifted for structures and 3×3 for energies, which are extrapolated from a Gaussian smearing of 0.2 eV. Each energy had a search for lower electronic states. rev-vdW-DF2's also tested for a magnet, and the other methods have spin only where it found one. In a bond or a structure the slab's atoms are marked (s) and the layer's (l), and z is from the slab's highest atom under the layer alone. Atoms count as bonded within 1.22 times the sum of their covalent radii plus 0.1 Å, and hollows of different stacking aren't told apart. Wavenumbers are with the slab held still, so by the reduced mass the stretch of a bond to one of its atoms is too low, by up to about half where that atom is much the lighter. The layer is held still too, so the stretch of a heavy atom's bond to one of its light atoms can be several times too low. The layer's copies are spectators, and whatever the equation names is added to them. Every structure has that same count, which stay whole on the slab but are arranged anew, and its energy is taken against the layer alone, as its own search arranged it, which needn't be the lowest way. What is added can squeeze the spectators into the rest of a small cell, which can cost more than on a wide face at this coverage. Only a metal atom that is added, bare or in a complex, may bond to spectators, and not if one of its ligands is their like. Any other bond to one counts as another species, and so as another step. Whether such a layer would form, or last at a process's temperature, isn't tested here. Each reactant and product is at its lowest found, in a cell of its own with the whole layer. But AlH(CH3)2* was sought by landing the free molecule, so a lower form may lie behind a barrier. A path may pass through such a form, and the values still count from the given one.", "the_layer_alone_in_rev-vdW-DF2": {"copies_by_their_bonds": {"C to 1 Al; C to 1 Al and 1 Ni; C to 1 Ni (×3)": 2, "C to 1 Al; C to 1 Ni": 2}}, "search": "The learned potential PET-MAD began 18 scans and 40 guesses with the bonds half made, tried tops in 80 further arrangements of the spectators, and refined the lowest. DFT tried 3 of its lowest paths, and a lower one may exist. Moves between sites, of the spectators too, are taken to be faster than the step.", "known_errors": ["Against 15 barriers of small molecules on Ru, Rh, Ir and NiAl, derived from measurements (three are those of functionals that match molecular beams, one of them RPBE), the mean absolute error was 0.41 eV (46% of the mean size) in rev-vdW-DF2, 0.50 (55%) in r²SCAN+rVV10, 0.35 (39%) in optB88-vdW and 0.16 (18%) in RPBE. On average rev-vdW-DF2 put the 7 from the gas 0.56 eV (77%) too low, the 5 splittings on the surface 0.29 eV (31%) too low and the 3 recombinations 0.28 eV (22%) too high. In rev-vdW-DF2, 29 differences between them of over 0.2 eV (0.87 on average) were 58% off, and 86% had the right sign. So rev-vdW-DF2 missed our pass mark (0.2 eV and 25%, with differences under 50% off and 85% right in sign). RPBE met it. Trends between faces are barely tested. No measured case had a halogen, a precursor or a large ligand, or was on Mo or a silicide.", "In all 26 whole reactions that were checked against tabulated enthalpies (of metal halides, carbonyls and RuO₄), all four methods put the way from the gaseous precursor to the film too far uphill, by a mean 1.6 to 1.9 eV a molecule (47% to 57% of the mean size). Their spread doesn't show this error, and how it's shared among the steps is unknown.", "That check is of clean faces. Among spectators only two values were checked, water's binding among O on Ru and CO's barrier to burning among O on Rh (with 0.44 of a layer, against the measured 0.5), and the mean absolute error was 0.18 eV (20% of the mean size) in rev-vdW-DF2, 0.33 (37%) in r²SCAN+rVV10, 0.18 (21%) in optB88-vdW and 0.27 (30%) in RPBE. These are too few for a pass.", "A lower arrangement may exist. A fragment that is no step's reactant has seldom had such a start.", "Of 161 random states and tops on covered faces, a search twice as long from another seed found one lower by over 0.1 eV for 29 (18%), by 1.12 eV at most, and only a higher one for 25. It found one for 1 of the 2 that had none.", "In 14 random cases with no spin in the narrower cells, VASP's r²SCAN+rVV10 gave the saddles' heights over their two ends within 0.008 eV of this program's on average (1.0% of their mean size), and 0.04 eV at worst."], "outcome": "The top is a saddle that was converged on DFT's forces, with a negative curvature along its mode. DFT relaxations from its two sides gave the structures before and after it. Those could stop at 0.05 eV/Å, so either may be a shelf and no true minimum.", "top_above_the_reactants_eV": {"covered": {"rev-vdW-DF2": 0.63, "r²SCAN+rVV10": 0.64, "optB88-vdW": 0.68, "RPBE": 0.68, "range": "0.05 eV, 8% of their mean size (0.05 eV without RPBE)"}, "clean": {"rev-vdW-DF2": 0.39, "r²SCAN+rVV10": 0.31, "optB88-vdW": 0.43, "RPBE": 0.53}}, "top_above_the_free_molecule_eV": {"covered": {"rev-vdW-DF2": -1.11, "r²SCAN+rVV10": -1.41, "optB88-vdW": -1.06, "RPBE": 0.1, "range": "1.51 eV, 164% of their mean size (0.35 eV without RPBE)", "signs": "differ, but only by RPBE's"}, "clean": {"rev-vdW-DF2": -1.4, "r²SCAN+rVV10": -1.78, "optB88-vdW": -1.29, "RPBE": -0.54}}, "top_above_the_products_eV": {"covered": {"rev-vdW-DF2": 0.29, "r²SCAN+rVV10": 0.38, "optB88-vdW": 0.24, "RPBE": 0.28, "range": "0.14 eV, 47% of their mean size (0.14 eV without RPBE)"}, "clean": {"rev-vdW-DF2": 0.11, "r²SCAN+rVV10": 0.2, "optB88-vdW": 0.04, "RPBE": 0.13}}, "reaction_energy_eV": {"covered": {"rev-vdW-DF2": 0.35, "r²SCAN+rVV10": 0.26, "optB88-vdW": 0.43, "RPBE": 0.4, "range": "0.17 eV, 47% of their mean size (0.17 eV without RPBE)", "signs": "agree"}, "clean": {"rev-vdW-DF2": 0.28, "r²SCAN+rVV10": 0.11, "optB88-vdW": 0.39, "RPBE": 0.39}}, "rise_of_the_top_from_the_clean_face_eV": {"rev-vdW-DF2": 0.29, "r²SCAN+rVV10": 0.36, "optB88-vdW": 0.23, "RPBE": 0.64, "range": "0.41 eV, 108% of their mean size (0.13 eV without RPBE)", "signs": "agree"}, "rates": {"about": "By transition-state theory, at kT/h over the highest in free energy of the top and the two sides, with no tunnelling, diffusion or count of equivalent paths. Where two fragments meet, a constant is per site, and is to be multiplied by both coverages. The adsorbate's atoms vibrate harmonically on a rigid slab, with imaginary modes and those under 50 cm⁻¹ raised to that, which understates the entropy of what is loosely bound. They leave out the layer's own vibrations and the entropy of its arrangements.", "°C": [200, 300, 400], "forward": {"rev-vdW-DF2_zero_point_change_to_the_top_eV": -0.03, "rev-vdW-DF2_prefactor_over_the_top_at_300_°C_per_s": "4.9e+12", "log10_rate_constant_per_s": {"rev-vdW-DF2": [6.2, 7.3, 8.2], "r²SCAN+rVV10": [6.1, 7.3, 8.1], "optB88-vdW": [5.7, 7.0, 7.8], "RPBE": [5.7, 7.0, 7.8], "range": [0.5, 0.3, 0.4], "range_without_RPBE": [0.5, 0.3, 0.4]}}, "backward": {"rev-vdW-DF2_zero_point_change_to_the_top_eV": 0.0, "rev-vdW-DF2_prefactor_over_the_top_at_300_°C_per_s": "3.5e+12", "log10_rate_constant_per_s": {"rev-vdW-DF2": [9.5, 10.0, 10.4], "r²SCAN+rVV10": [8.5, 9.2, 9.7], "optB88-vdW": [9.9, 10.4, 10.7], "RPBE": [9.5, 10.1, 10.4], "range": [1.4, 1.2, 1.0], "range_without_RPBE": [1.4, 1.2, 1.0]}}, "from_the_gas": {"about": "Of an ideal gas that is trapped at every collision, and then either leaves or takes this step, on 15 sites a nm². It assumes a free way to where the path begins, which may be a ready hole in the layer, so the real chance may be orders of magnitude lower.", "collisions_per_site_and_s_at_10_Pa": [11000.0, 9600.0, 8900.0], "log10_chance_per_collision_if_the_way_in_is_free": {"rev-vdW-DF2": [0.0, 0.0, 0.0], "r²SCAN+rVV10": [0.0, 0.0, 0.0], "optB88-vdW": [0.0, 0.0, 0.0], "RPBE": [-7.1, -6.8, -6.5], "range": [7.1, 6.8, 6.5], "range_without_RPBE": [0.0, 0.0, 0.0]}}}, "in_rev-vdW-DF2": {"apart": {"AlH(CH3)2*": "Al to 2 Al and 2 Ni; H to 1 Ni", "AlH(CH3)*": "Al to 2 Al and 2 Ni; H to 1 Ni", "CH3*": "C to 1 Al"}, "along_the_path": {"before": {"eV_against_the_top_on_the_structures_mesh": -0.58, "parting_Al1–C6_Å": 2.02, "bonded": "Al to 2 Al and 2 Ni; H to 1 Ni"}, "top": {"eV_against_the_top_on_the_structures_mesh": 0.0, "parting_Al1–C6_Å": 2.97, "bonded": "Al to 2 Al and 2 Ni; C to 1 Al; H to 1 Ni"}, "after": {"eV_against_the_top_on_the_structures_mesh": -0.05, "parting_Al1–C6_Å": 3.32, "bonded": "Al to 2 Al and 2 Ni; C to 1 Al and 1 Ni; H to 1 Ni"}}, "at_the_top": {"bonds_to_the_slab_Å": {"Al1–Ni(s)": [2.33, 2.41], "Al1–Al(s)": [2.74, 2.79], "C6–Al(s)": [2.1], "H10–Ni(s)": [1.57]}, "own_bonds_Å": {"Al1–C2": 1.97, "Al1–H10": 1.84}, "bader_charge_e": -0.1, "bader_charges_e": {"Al1": 1.81, "C2": -0.72, "C6": -0.64}, "work_function_eV": {"the_layer_alone": 3.81, "with_it": 3.85}, "wavenumbers_cm-1": "75i 73 95 107 127 173 194 202 246 384 424 563 609 628 630 644 983 1170 1173 1345 1365 1398 1402 1573 2784 2914 2930 2997 3002 3006", "to_the_nearest_spectators_Å": ["H9–H(l) 1.85", "H7–H(l) 1.92", "H10–H(l) 2.36"], "structure_Å": "Al1 0.00 0.00 1.68; C2 -0.06 -0.23 3.63; H3 0.82 0.21 4.12; H4 -0.95 0.25 4.06; H5 -0.10 -1.30 3.92; C6 -1.17 2.72 1.92; H7 -1.15 3.82 1.76; H8 -0.29 2.50 2.55; H9 -2.09 2.55 2.50; H10 1.35 1.21 1.37; Al(s) 1.27 -1.63 -0.20; Al(s) -1.22 1.81 0.02; Ni(s) -1.08 -0.68 -0.27; Ni(s) 1.24 0.92 -0.17; H(l) -3.36 1.21 2.37; H(l) -0.97 5.52 2.63; H(l) 3.55 1.30 2.24"}}, "notes": ["Some of the clean face's values are from a cell of another width."], "doubts": ["The barrier to getting through the layer from the gas has no estimate here, and may be what limits this step."], "run_times": ["a search for a fragment's layers with the learned potential PET-MAD (212 atoms): 7,617 s on 16 vCPUs (AMD EPYC).", "anneals by molecular dynamics, and relaxations with a learned potential, and not DFT (152 atoms): 133 s on one shared H100.", "relaxations with a learned potential, and not DFT (152 atoms): 2 s on one shared H100.", "rev-vdW-DF2 relaxation of a slab in our DFT code, 5 runs (152 atoms): 329 to 444 s each on 16 vCPUs (AMD EPYC).", "rev-vdW-DF2 single point on a slab in our DFT code, with a search for lower electronic states, 4 runs (152 to 162 atoms): 60 to 1,319 s each on 16 vCPUs (AMD EPYC, Intel Xeon).", "a search for a fragment's poses with the learned potential PET-MAD (122 atoms): 1,419 s on 16 vCPUs (AMD EPYC).", "a search for a step's saddles with the learned potential PET-MAD, 2 runs (122 to 162 atoms): 935 to 1,908 s each on 16 vCPUs (AMD EPYC).", "a search for a fragment's poses among spectators with the learned potential PET-MAD (162 atoms): 1,454 s on 16 vCPUs (Intel Xeon).", "rev-vdW-DF2 search for a saddle and its ends in our DFT code, with the learned potential PET-MAD choosing the steps (162 atoms): 1,216 s on 16 vCPUs (AMD EPYC).", "r²SCAN+rVV10 single point on a slab in our DFT code, with a search for lower electronic states, 2 runs (152 to 162 atoms): 513 to 768 s each on 16 vCPUs (Intel Xeon).", "optB88-vdW single point on a slab in our DFT code, with a search for lower electronic states, 2 runs (152 to 162 atoms): 93 to 123 s each on 16 vCPUs (AMD EPYC).", "RPBE single point on a slab in our DFT code, with a search for lower electronic states, 2 runs (152 to 162 atoms): 57 to 105 s each on 16 vCPUs (AMD EPYC, Intel Xeon).", "rev-vdW-DF2 force constants of an adsorbate by finite differences in our DFT code, 2 runs (162 atoms): 834 to 1,413 s each on 16 vCPUs (AMD EPYC, Intel Xeon)."]}